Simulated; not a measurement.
{"formula": "Cs2AgBiBr6", "space_group": "Fm-3m", "property": "the elastic constants, and the bulk, shear and Young's moduli, in a hybrid", "method": {"name": "small strains in a hybrid, starting from the crystal as relaxed in PBE0", "program": "dft", "run_in": "PBE0", "as_run": ["The DFT code strained the relaxed crystal in PBE0. Its stresses are corrected for a coarse k-mesh by runs of r²SCAN."], "in_general": "The crystal is strained slightly along each independent direction, in the hybrid that relaxed it and its own magnetic order. Each cell's atoms are relaxed on a coarse k-mesh, and r²SCAN's change of stress on a fine one corrects for that, except in a magnetic or correlated insulator, or where a strain nearly closes r²SCAN's gap. The moduli are Hill's means at 0 K. The DFT code relaxes the crystal and each strained cell's atoms, and gives the stresses. Our own scripts combine them and fit the constants."}, "notes": ["The DFT code strained the relaxed crystal in PBE0. Its stresses are corrected for a coarse k-mesh by runs of r²SCAN."], "structure": {"cell": {"a": 11.409}, "sites": [["Cs", "8c", 0.25, 0.25, 0.25], ["Ag", "4a", 0, 0, 0], ["Bi", "4b", 0.5, 0.5, 0.5], ["Br", "24e", 0.2501, 0, 0]], "relaxed_in": "PBE0", "starting_structure": "a calculated one from the Materials Project"}, "values": {"bulk_modulus_in_GPa": 21, "shear_modulus_in_GPa": 8, "Young's_modulus_in_GPa": 21}, "notes_on_the_results": {"notes": ["Elastic constants in GPa (atoms relaxed under strains of about 1%): C₁₁ = 33.9, C₁₂ = 15.1, C₄₄ = 6.9.", "A polycrystal, by Hill's mean: bulk modulus 21.4 GPa, shear modulus 7.8 GPa, Young's modulus 21.0 GPa, Poisson's ratio 0.34.", "Held at the hybrid's lattice and not its own, and with its atoms relaxed, r²SCAN gives a bulk modulus of 22.4 GPa and a shear modulus of 8.8 GPa."]}, "run_times": {"this_calculation": ["r²SCAN relaxation in a fixed cell for the elastic constants (10 atoms, 4×4×4 k-mesh, 3 steps): 18 s on 4 vCPUs (AMD EPYC).", "r²SCAN relaxation in a fixed cell for the elastic constants, 2 runs (10 atoms, 4×4×4 k-mesh): 11 s (4 steps) and 30 s (5 steps) on 16 vCPUs.", "PBE0 relaxation in a fixed cell for the elastic constants, 2 runs (10 atoms, 16 k-points, 2 steps): 69 s to 2.5 min each on 16 vCPUs (Intel Xeon).", "r²SCAN single point for the elastic constants, 4 runs (10 atoms): from 3 s (16 k-points) to 8 s (4×4×4 k-mesh) on 4 vCPUs (AMD EPYC), summing to 21 s.", "Together these used 71 vCPU-minutes."]}}